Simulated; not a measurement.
{"formula": "TiPO4", "space_group": "Cmcm", "property": "electronic permittivity and Born charges", "method": {"name": "HSE06 perturbation theory, with the ions held, on the structure from r²SCAN+U (U = 1.4 eV on Ti), in its magnetic order and averaged over that order's domains", "program": "dft", "known_error": "In our tests of HSE06 on 15 magnetic insulators, beside four in which it gave no value or didn't finish, the electronic permittivity was typically 6% from the measured one, and no crystal's mean error was much over 10%, except in two compounds of Eu, whose values were 20 and 51% too high."}, "notes": ["The indices and the reflectance, at normal incidence, hold well below the gap and above the vibrations, and the polarisability is by Clausius and Mossotti's relation. A single permittivity is a mean over directions, and the single index and the reflectance follow from the mean electronic permittivity. The principal indices are listed lowest first, and the birefringence is their spread.", "Tensors have x along a and y in the plane of a and b, and a Born tensor is that of the atom at its site's listed position, with a row for each direction of the field. An element's sites are numbered in the structure's order.", "The structure's stability wasn't tested in HSE06.", "The remaining notes are on the crystal's structure and ground state.", "r²SCAN+U can choose the wrong magnetic order, or give one to a crystal that really has none.", "A U can give moments to a compound with one d electron that really has none, as it does the metal SrVO₃, and VO₂, whose ions really pair."], "values": {"electronic_permittivity": 3.3, "refractive_index": 1.82, "principal_refractive_indices": [1.766, 1.818, 1.861], "birefringence": 0.095, "reflectance_below_the_gap": 0.084, "electronic_polarisability_Å3_per_formula_unit": 7.0, "electronic_permittivity_tensor": [[3.12, 0, 0], [0, 3.46, 0], [0, 0, 3.31]], "born_charges_e": [{"site": "Ti", "mean": 3.78, "tensor": [[3.08, 0, 0], [0, 4.53, -0.43], [0, 0.85, 3.73]]}, {"site": "P", "mean": 4.15, "tensor": [[4.48, 0, 0], [0, 4.39, 0], [0, 0, 3.59]]}, {"site": "O1", "mean": -1.96, "tensor": [[-1.15, 0, 0], [0, -2.85, -0.84], [0, -1.07, -1.86]]}, {"site": "O2", "mean": -2.01, "tensor": [[-2.63, -0.78, 0], [-0.96, -1.61, 0], [0, 0, -1.8]]}]}, "structure": {"cell": {"a": 5.305, "b": 7.932, "c": 6.434}, "sites": [["Ti", "4a", 0, 0, 0], ["P", "4c", 0, 0.3496, 0.25], ["O", "8f", 0, 0.2423, 0.0541], ["O", "8g", 0.2411, 0.4617, 0.25]], "relaxed_in": "r²SCAN+U (U = 1.4 eV on Ti)", "starting_structure": "a measured one from the Crystallography Open Database"}, "ground_state": {"method": "r²SCAN+U", "program": "dft", "energy_above_hull_meV_per_atom": 0, "magnetic_order": "antiferromagnetic"}, "run_times": {"this_property": ["HSE06 single point (24 atoms, 16 k-points, spin-polarised): 2.7 min on 16 vCPUs (AMD EPYC).", "HSE06 DFPT permittivity and Born charges with their ground state (24 atoms, 16 k-points, spin-polarised): 10 min on 32 vCPUs (AMD EPYC).", "Together these used 6.2 vCPU-hours."]}}